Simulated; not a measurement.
{"title": "Diffusion of Ag through Ti₂N, by Ti vacancies", "series": ["Ag in conducting nitrides, on a metal's site", "Guests in Ti₂N, on the Ti site"], "method": "Plane-wave PAW DFT in our DFT code, in a neutral periodic cell of the ideal crystal, of fixed size, at 0 K, with no zero-point energy or spin–orbit coupling. The learned potential PET-MAD-S 1.6 proposed starting structures, and gives none of the values. r²SCAN relaxed them with quicker settings: a 2×2×2 k-mesh, a smearing of 0.2 eV, coarser grids, larger cores for a host's late metals, and plane waves that fade out around 390 eV. r²SCAN's energies are single points at those structures, on a 6×6×6 mesh (interpolated from a coarser one) with that cutoff at 510 eV and a search for lower electronic and magnetic states, and are extrapolated from a smearing of 0.1 eV to none. PBEsol, RPBE and optB86b-vdW gave single points on the coarse mesh, with spin only where r²SCAN has moments and with those structures stretched to each one's own lattice, and take r²SCAN's correction for the mesh. ", "search": "The potential found 21 forms and tried 83 paths between them. r²SCAN then made 15 relaxations, screened the saddles that could matter by single points, and made 8 climbing-image elastic bands, from bent starts. No saddle's vibrations were calculated. The search allows one vacancy, within 5.2 Å of the guest, and at most one host atom on a wrong site, so it leaves out clusters of vacancies. This is diffusion through the perfect lattice, while in a real film grain boundaries are often much faster.", "definitions": "The migration barrier is the highest saddle of the lowest path found on which the guest can travel without end, over the defect's lowest form. The pair has to travel as a whole, so the vacancy must also get round the guest, or leave it and come back. A binding energy is positive where the two attract. The activation energies are the highest saddle over the lone guest on its site, with and without the cost of making the vacancy, and hold at low temperature while few guests are paired. But where a vacancy costs less than the binding energy, most guests on these sites are paired in equilibrium, so the one with equilibrium vacancies counts from the pair, and equals the migration barrier. Clusters aren't allowed for. A guest that prefers another sort of site has to pay that difference too. A removed host atom goes to a reservoir at either of two limits. Each is where the host meets that pure element (hexagonal close-packed Ti; N₂ gas) or, if that comes first, where the other element's vacancies cost nothing. Each method has its own limits, which are named as in r²SCAN. These are outer bounds, which ignore antisites, the host's other compounds and any that the guest would form. A relaxation volume is by how much the defect would swell the crystal at a fixed shape (which the bulk modulus also assumes), and directions are on the conventional cell's three axes.", "known_errors": "Against measurements, the main method's activation energies with equilibrium vacancies, taken at a pure element's chemical potential or midway between the two and not at these records' narrower limits, were 51% off on average (2.25 eV, and at worst 101% too high, for Mo in MoSi₂) for 10 cases in TiC, ZrC, NbC, NiAl, MoSi₂, TiSi₂, CoSi₂ and TiN, and 9 were too high. That misses our mark for the values. The other functionals erred alike. The cell's size and the search's limits explain a part. The rest, which wasn't tested, is probably that real samples are off stoichiometry, and diffuse by clusters of defects or along boundaries. So diffusion in a real film may be many decades faster. The barrier wasn't checked apart from the other terms. In tests, a final mesh 1.6 times as dense moved 9 barriers by 0.01 eV on average (0.4% of their size, and 0.03 eV at most), and 21 vacancies' formation energies by 0.03 eV on average (1.4% of their size, and 0.13 eV at most). Cells of twice the size moved 14 barriers by 0.09 eV on average (3.0% of their size, and 0.39 eV at most), and 12 vacancies' formation energies by 0.07 eV on average (2.3% of their size, and 0.29 eV at most). VASP in our DFT code's place moved 7 barriers by 0.01 eV on average (0.3% of their size, and 0.02 eV at most), and 4 vacancies' formation energies by 0.01 eV on average (0.3% of their size, and 0.02 eV at most). The search can miss a lower path or form. Of 53 routes that a test searched again, twice as hard and with other potentials, 4 ended with a saddle or a resting form over 0.1 eV lower, and 2 with one that much higher, by up to 23% of the barrier. Binding energies are less sure in proportion. The denser mesh moved 7 of them by 0.03 eV on average (9% of their size, and 0.06 eV at most), and the larger cells moved 10 by 0.04 eV (10%, and 0.14 eV at most).", "doubts": ["Some of these results are doubtful; see the notes after them."], "host": {"name": "Ti₂N", "structure": "anti-rutile", "space_group": "P4_2/mnm (136)", "r²SCAN lattice constants, Å": [4.935, 4.935, 3.023], "r²SCAN bulk modulus, GPa": 217, "supercell": "96 sites, at least 11.57 Å from their images", "formation energy, eV per atom": {"r²SCAN": -1.47, "PBEsol": -1.47, "RPBE": -1.18, "optB86b-vdW": -1.45}, "r²SCAN chemical potentials, in eV from the pure elements'": {"Ti-rich": {"Ti": 0.0, "N": -4.4}, "N-rich": {"Ti": -2.2, "N": 0.0}}}, "values": {"migration barrier, eV": {"r²SCAN": 2.51, "PBEsol": 2.49, "RPBE": 2.38, "optB86b-vdW": 2.47}, "vacancy's formation energy, eV": {"against pure Ti": {"r²SCAN": 3.86, "PBEsol": 4.1, "RPBE": 3.46, "optB86b-vdW": 3.94}, "Ti-rich": {"r²SCAN": 3.86, "PBEsol": 4.1, "RPBE": 3.46, "optB86b-vdW": 3.94}, "N-rich": {"r²SCAN": 1.66, "PBEsol": 1.89, "RPBE": 1.69, "optB86b-vdW": 1.76}}, "activation energy with equilibrium vacancies, eV": {"Ti-rich": {"r²SCAN": 5.56, "PBEsol": 5.83, "RPBE": 5.05, "optB86b-vdW": 5.57}, "N-rich": {"r²SCAN": 3.36, "PBEsol": 3.62, "RPBE": 3.28, "optB86b-vdW": 3.39}}, "binding energy of the lowest pair, eV": {"r²SCAN": 0.82, "PBEsol": 0.76, "RPBE": 0.8, "optB86b-vdW": 0.84}, "activation energy at a fixed concentration of vacancies, eV": {"r²SCAN": 1.7, "PBEsol": 1.73, "RPBE": 1.59, "optB86b-vdW": 1.63}, "r²SCAN binding energy of a pair 4.94 Å apart, partly with the quicker settings, eV": 0.08, "the path's highest hop that moves the guest": {"in which": "the guest moves 1.91 Å", "its top over the lowest pair, eV": {"r²SCAN": 0.66, "PBEsol": 0.71, "RPBE": 0.64, "optB86b-vdW": 0.71}}, "directions": "That barrier is for travel along [0 0 1] or any equivalent. A vacancy that goes further than 5.2 Å from the guest wasn't tried, and might open more directions at that barrier.", "migration barrier in all three dimensions (an upper bound), eV": {"r²SCAN": 2.69, "PBEsol": 2.62, "RPBE": 2.57, "optB86b-vdW": 2.61}, "agreement": "r²SCAN, PBEsol, RPBE and optB86b-vdW put the migration barrier from 2.38 to 2.51 eV, a spread of 5% of r²SCAN's value."}, "rates": {"about": "Each is log₁₀ of a rate in s⁻¹, as ν exp(−E/kT) with that functional's energy. ν is 5.3 THz, the frequency in a sine-shaped well of the limiting hop's r²SCAN height, length and mass. That leaves out the entropy and the number of equivalent hops, which can add two or more decades, and an error of 0.1 eV is 0.75 decades at 400 °C.", "one pair's passages over the highest saddle": {"100 °C": {"r²SCAN": -21.2, "PBEsol": -20.9, "RPBE": -19.5, "optB86b-vdW": -20.7}, "400 °C": {"r²SCAN": -6.1, "PBEsol": -5.9, "RPBE": -5.1, "optB86b-vdW": -5.8}, "800 °C": {"r²SCAN": 0.9, "PBEsol": 1.0, "RPBE": 1.5, "optB86b-vdW": 1.1}}}, "the lowest form, in r²SCAN": {"form": "The guest is on a site of Ti, 0.39 Å from its centre. Empty or shared sites: N (1.7 Å from the guest), Ti (2.6 Å from the guest). An atom of N (3.8 Å from the guest) lies off the sites, 1.9 Å from an atom of Ti.", "guest's nearest atoms' distances, Å": {"N": [2.38, 2.47], "Ti": [2.78, 2.8, 2.82, 3.02, 3.05, 3.08, 3.09]}, "guest's moment, μB": 0.01, "relaxation volume, Å³": 0.7, "atoms around the guest (x y z from it, Å)": "N 1.21 1.38 -1.52; N 1.25 1.42 1.60; Ti -2.30 -0.09 -1.56; Ti -0.44 -2.34 1.47; Ti -2.33 -0.09 1.59; Ti 0.20 0.29 -3.00; Ti 0.21 0.31 3.03; Ti 2.66 -0.06 1.55; Ti 2.70 -0.05 -1.51; Ti -0.29 2.77 -1.49; Ti 2.13 2.35 0.02; Ti -0.29 2.79 1.55; Ti 2.15 -2.59 -0.02; N -1.30 -1.11 -3.00; N -1.27 -1.13 3.01"}, "the highest saddle, in r²SCAN": {"on a hop in which": "an atom of Ti moves 2.78 Å", "that atom's nearest atoms' distances, Å": {"N": [1.94, 2.27]}, "guest's nearest atoms' distances, Å": {"N": [2.2, 2.32, 2.37], "Ti": [2.69, 2.83, 2.85]}, "guest's moment, μB": 0.0, "relaxation volume, Å³": 1.8, "atoms around the guest (x y z from it, Å)": "N -1.73 -1.36 0.01; N 1.07 1.35 1.54; N 0.87 1.41 -1.69; Ti 2.45 0.87 -0.71; Ti -0.63 -2.30 1.51; Ti -0.68 -2.34 -1.49; Ti 2.37 -0.23 1.66; Ti -0.07 0.22 -3.00; Ti -2.61 -0.28 -1.47; Ti -2.63 -0.28 1.50; Ti -0.11 0.22 3.07; Ti -0.46 2.67 1.53; Ti -0.54 2.73 -1.51; Ti 1.88 -2.62 0.03; N 3.31 -1.11 0.03"}, "path": {"about": "Energies here are r²SCAN's with the quicker settings, over form A, which is the lowest with the final ones. These hops can be repeated without end, and each round advances the guest by 3.02 Å along [0 0 1] on average.", "forms": {"A": {"energy, eV": 0.0, "form": "The guest is on a site of Ti, 0.39 Å from its centre. Empty or shared sites: N (1.7 Å from the guest), Ti (2.6 Å from the guest). An atom of N (3.8 Å from the guest) lies off the sites, 1.9 Å from an atom of Ti."}, "B": {"energy, eV": 0.41, "form": "The guest is on a site of Ti, 0.65 Å from its centre. Empty site: Ti (2.4 Å from the guest)."}, "C": {"energy, eV": 0.43, "form": "The guest is on a site of Ti, 0.6 Å from its centre. Empty site: Ti (2.5 Å from the guest)."}, "D": {"energy, eV": 0.39, "form": "The guest is on a site of Ti, 0.05 Å from its centre. Empty site: Ti (2.8 Å from the guest)."}}, "hops": [{"from": "A", "to": "B", "in which": "an atom of N moves 2.34 Å", "top, eV": 1.59}, {"from": "B", "to": "C", "in which": "the guest moves 1.91 Å", "top, eV": 0.65}, {"from": "C", "to": "D", "in which": "an atom of Ti moves 2.78 Å", "top, eV": 2.51}, {"from": "D", "to": "C", "in which": "an atom of Ti moves 2.78 Å", "top, eV": 2.51}, {"from": "C", "to": "B", "in which": "the guest moves 1.91 Å", "top, eV": 0.65}, {"from": "B", "to": "A", "in which": "an atom of N moves 2.34 Å", "top, eV": 1.59}, {"from": "A", "to": "A", "in which": "an atom of Ti moves 2.89 Å", "top, eV": 2.44}]}, "notes_on_the_results": {"doubts": ["The host's atoms are arranged otherwise in the lowest pair than round the lone vacancy. The other methods take r²SCAN's choice for each, which may itself make their binding energies differ."]}, "run_times": ["r²SCAN relaxation of the perfect supercell, in our DFT code (96 atoms): 59 s on 16 vCPUs (AMD EPYC).", "r²SCAN single points at the full cutoff, on the fine mesh with a search for lower electronic states, and on the coarse mesh, in our DFT code, 9 runs (95 to 96 atoms): 547 to 1,366 s each on 16 vCPUs (AMD EPYC, Intel Xeon).", "single points in PBEsol, RPBE, optB86b-vdW, in our DFT code, 4 runs (95 to 96 atoms): 85 to 3,768 s each on 8 vCPUs (AMD EPYC).", "relaxations of a reference crystal or molecule in each functional, in our DFT code, 8 runs (2 to 6 atoms): 6 to 43 s each on 8 vCPUs (AMD EPYC).", "a search for forms and paths with the learned potential PET-MAD-S 1.6, which only proposes structures (95 atoms): 1,082 s on 8 vCPUs (AMD EPYC).", "a stretch of the search for the lowest path, which is many r²SCAN relaxations and elastic bands, in our DFT code, 2 runs (95 atoms): 4 to 3,285 s each on 16 vCPUs (AMD EPYC).", "single points in HSE06, in our DFT code (95 atoms): 105 s on one H200.", "a search for single sites' forms with the learned potential PET-MAD-S 1.6, which only proposes structures, 2 runs (95 to 96 atoms): 130 to 418 s each on 4 vCPUs (AMD EPYC).", "r²SCAN relaxations of one site, in our DFT code, 2 runs (95 to 96 atoms): 137 to 261 s each on 8 vCPUs (AMD EPYC)."]}